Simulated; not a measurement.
{"formula": "C8H14N2O2", "space_group": "P-1", "property": "refractive index and optical absorption", "method": {"name": "r²SCAN+rVV10 by independent particles, moved to HSE06's gap, without excitons, local fields, phonons or spin–orbit coupling", "program": "dft", "known_error": "In our tests on three crystals of molecules or rare-gas atoms the refractive index was 6 to 9% too high, partly because their relaxed cells are denser than the measured ones."}, "notes": ["Local fields, which are strong in a molecule or a molecular ion, would lower the index most along its bonds, and can halve the birefringence, though they hardly changed a carbonate's.", "The onsets rest on HSE06's gap, which is too narrow in such crystals, and leave out excitons, which lower a real edge and so take back much of that error, or reverse it. In our two tests, that gap lay 0.3 and 0.4 eV above the measured edge of absorption.", "Coordinates of k are in the reciprocal axes of the conventional cell.", "The remaining notes are on the crystal's structure and ground state.", "In a crystal of molecules, the gap in r²SCAN+rVV10 was typically 35 to 45% narrower than by G₀W₀ in our tests."], "values": {"refractive_index_at_long_wavelengths": 1.69, "electronic_permittivity": 2.85, "refractive_index_at_589_nm": 1.72, "refractive_index_at_589_nm_by_polarisation": {"at 29° from a": 1.55, "at 46° from b": 1.69, "at 48° from c": 1.91}, "birefringence_at_long_wavelengths": 0.312, "birefringence_at_589_nm": 0.365, "abbe_number": 25, "onset_of_direct_absorption_at_1_per_μm_eV": 4.3, "onset_above_band_gap_eV": 0.03, "onset_of_direct_absorption_at_10_per_μm_eV": 4.34, "direct_absorption_at_589_nm_per_μm": 0, "efficiency_of_an_ideal_solar_cell_0.5_μm_thick_by_direct_absorption_percent": 0.0}, "structure": {"cell": {"a": 6.769, "b": 7.129, "c": 8.675, "alpha": 83.71, "beta": 84.57, "gamma": 83.69}, "sites": [["C", "2i", -0.0053, 0.007, 0.2294], ["C", "2i", 0.0785, 0.7076, 0.6217], ["C", "2i", 0.0798, 0.1355, 0.3305], ["C", "2i", 0.2084, 0.3001, 0.9677], ["C", "2i", 0.2727, 0.2135, 0.2534], ["C", "2i", 0.3061, 0.5215, 0.1384], ["C", "2i", 0.363, 0.5083, 0.2975], ["C", "2i", 0.4421, 0.0594, 0.2248], ["H", "2i", 0.0323, 0.6324, 0.5303], ["H", "2i", 0.0733, 0.91, 0.869], ["H", "2i", 0.0491, 0.3171, 0.9519], ["H", "2i", 0.1223, 0.0663, 0.7012], ["H", "2i", 0.1124, 0.6056, 0.7214], ["H", "2i", 0.1061, 0.8996, 0.1846], ["H", "2i", 0.129, 0.0505, 0.4352], ["H", "2i", 0.2169, 0.7681, 0.5775], ["H", "2i", 0.2858, 0.392, 0.8787], ["H", "2i", 0.266, 0.1533, 0.9558], ["H", "2i", 0.3999, 0.9601, 0.1496], ["H", "2i", 0.419, 0.6145, 0.3571], ["H", "2i", 0.4275, 0.8753, 0.8306], ["H", "2i", 0.4772, 0.9817, 0.336], ["O", "2i", 0.3099, 0.6594, 0.0397], ["O", "2i", 0.374, 0.2687, 0.5008], ["N", "2i", 0.2461, 0.3502, 0.1185], ["N", "2i", 0.3433, 0.3373, 0.3642]], "relaxed_in": "r²SCAN+rVV10", "starting_structure": "a measured one from the Crystallography Open Database"}, "ground_state": {"method": "r²SCAN+rVV10", "program": "dft", "energy_above_hull_meV_per_atom": 198, "magnetic_order": "none"}, "notes_on_the_results": {"notes": ["Every transition is moved up by 0.98 eV, which makes the least direct gap 4.30 eV, as in HSE06. The band gap in HSE06 is 4.27 eV, and without phonons nothing is absorbed between the two.", "The transition across r²SCAN+rVV10's least direct gap, at the zone-boundary point k = (0.5, 0, 0), is forbidden or nearly so: its Kane energy 2|p|²/m is under 0.01 eV. The first transition at that point whose mean Kane energy is 1 eV or more lies 0.54 eV higher. But absorption is strong just above that gap, so the transition across the least direct gap doesn't describe the edge.", "Some polarisation reaches 1 per μm at 4.30 eV, and at 4.40 eV all of them do, a spread of 0.10 eV. The first polarisation lies at 35° from c and the last at 44° from a, 84° apart.", "Up to 11 eV, the mean ε₂, smoothed by 0.1 eV, has peaks of 2.5 at 4.5 eV, 3.9 at 5.0 eV and 1.3 at 7.8 eV.", "The remaining notes are on the crystal's structure and ground state.", "Its volume ends 7% smaller than in the measured structure from which it began. The calculation leaves out thermal and zero-point expansion.", "Another structure of this formula, in space group Pbca, made of separate C₄H₇ON molecules, lies 66 meV per atom below the crystal."]}, "run_times": {"this_property": ["HSE06 single point with band energies (52 atoms, 18 k-points, bands at 9 k-points): 58 s on 16 vCPUs (Intel Xeon).", "r²SCAN+rVV10 single point with independent-particle optics (52 atoms, 48 k-points, 179 bands, k·p interpolation between the k-points): 38 s on 16 vCPUs (Intel Xeon).", "r²SCAN+rVV10 single point with independent-particle optics (52 atoms, 48 k-points, 1 k-point for the optics, 69 empty bands): 38 s on 16 vCPUs (Intel Xeon).", "Together these used 36 vCPU-minutes."]}}